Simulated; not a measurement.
{"formula": "Li4Ge", "space_group": "P2_13", "property": "effective masses", "method": {"name": "r²SCAN without spin–orbit coupling or phonons, as the bare bands' conductivity masses, averaged over each edge's carriers at 300 K", "program": "The DFT code and BoltzTraP2 26.3.1", "known_error": "In our tests against HSE06 with spin–orbit coupling, r²SCAN's mean masses were 8% off for the electrons of 12 semiconductors and 13% off for the holes of nine, which were mostly too light."}, "notes": ["The distance to the next band is the least at one k-point, among the states within 0.1 eV of the edge.", "Coordinates of k are in the reciprocal axes of the conventional cell."], "caution": "The crystal's structure or ground state is in some doubt; see the notes after the results.", "structure": {"cell": {"a": 6.866}, "sites": [["Li", "4a", 0.3135, 0.3135, 0.3135], ["Li", "12b", 0.0666, 0.6242, 0.2041], ["Ge", "4a", 0.9502, 0.9502, 0.9502]], "relaxed_in": "r²SCAN", "starting_structure": "a calculated one from the Open Quantum Materials Database"}, "values": {"electron_mass_mₑ": 0.4, "electron_density_of_states_mass_mₑ": 1.2, "effective_density_of_conduction_states_at_300_K_per_cm3": 3.5e+19, "conduction_bottom_at": "near k = (0.17, 0, 0)", "distance_to_the_next_conduction_band_eV": 0.06, "hole_mass_mₑ": 0.57, "hole_density_of_states_mass_mₑ": 4.2, "effective_density_of_valence_states_at_300_K_per_cm3": 2.2e+20, "valence_top_at": "near k = (0.41, 0.02, 0.39)", "distance_to_the_next_valence_band_eV": 0.0}, "ground_state": {"method": "r²SCAN", "program": "dft", "energy_above_hull_meV_per_atom": 3, "magnetic_order": "none"}, "notes_on_the_results": {"notes": ["The remaining notes are on the crystal's structure and ground state.", "In r²SCAN, a gap as narrow as this crystal's is often half the real one, or less."]}, "run_times": {"this_property": ["r²SCAN single point with band energies, 6 runs (20 atoms, 5×5×5 k-mesh): from 5 s (bands at 22 k-points) to 31 s (bands at 320 k-points) on 16 vCPUs, summing to 94 s.", "r²SCAN single point with band energies (20 atoms, 5×5×5 k-mesh, bands at 2 k-points): 7 s on 4 vCPUs (AMD EPYC).", "BoltzTraP2, band interpolation and Boltzmann transport (20 atoms, 7 bands, 622 irreducible k-points): 26 s on 4 vCPUs (AMD EPYC).", "Together these used 27 vCPU-minutes."]}}